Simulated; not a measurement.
{"formula": "CoZn3", "space_group": "I4/mmm", "property": "orbital make-up of the electronic states", "method": {"name": "r²SCAN, with Löwdin's projections of the states", "program": "our DFT code", "known_error": "In our tests on 61 crystals, our DFT code and VASP agreed within 0.05 eV on a centre and 1 point on a share nine times in ten, but another choice of orbitals often changes a share by 10 to 60% of itself, and typically moves a centre by 0.1 eV, or by 0.3 for an early metal's d and 0.7 for a metal's p."}, "notes": ["Our DFT code projects the states on free atoms' orbitals, made orthogonal by Löwdin's method, and our own script averages over energy, so counts and shares are approximate.", "A shell's centre is the mean energy of the middle 80% of its filled states, over all its element's atoms, and its marks are the means around their 10% and 90% points. Its count includes its share of the bonds, so a formally empty shell has one too.", "In our tests against measurement (in arXiv:1505.05245 and arXiv:2007.11150), r²SCAN put the d states of Zn and Cd 1.6 to 3.2 eV too high.", "Energies are from the Fermi level, and states are counted down to −12 eV, or −17 for Zn 3d. A shell may have gaps between its marks, so its centre is a mean and needn't be a level. Weight in a distant band can pull a mark far out, and the centre too.", "Densities of states are of both spins, and are converged to about 5%, except beside narrow peaks and in dips. Those at the Fermi level are averaged over about 0.1 eV, so beside a steep edge they take in its tail.", "The rest of the states lies in shells that aren't named, such as most elements' outer s, or in no orbital, as between the atoms. Most metals' empty p shells aren't projected on, so their neighbours' counts and shares take in part of that weight.", "The remaining notes are on the crystal's structure and ground state.", "r²SCAN puts the magnetic metals Cr, Fe and Co too low in energy beside many of their compounds, so one that has been made can seem unstable, most of all where that element is among its competing phases.", "r²SCAN can give a metal moments that are too large, or that the real one lacks, and can choose the wrong order."], "caution": "The crystal's structure or ground state is in some doubt; see the notes after the results.", "values": {"filled_shells": {"Co 3d": {"electrons_per_atom": 8.1, "centre_eV": -1.85, "lower_mark_eV": -3.4, "upper_mark_eV": -0.5}, "Zn 3d": {"electrons_per_atom": 10.0, "centre_eV": -7.73, "lower_mark_eV": -8.4, "upper_mark_eV": -7.1}}, "states_at_the_fermi_level_per_eV_per_atom": 0.14, "mean_states_per_eV_per_atom_in_ranges_from_the_fermi_level": {"−1.5 to 0 eV": 0.75, "−0.3 to 0 eV": 0.36, "0 to 0.3 eV": 0.15, "0 to 1.5 eV": 0.36}, "shares_at_the_fermi_level_percent": {"Co 3d": 59, "Zn 3d": 2, "the rest": 39}, "states_at_the_fermi_level_per_eV_per_atom_of_its_element": {"Co 3d": 0.32, "Zn 3d": 0.003}}, "structure": {"cell": {"a": 3.742, "c": 14.452}, "sites": [["Co", "4e", 0, 0, 0.1188], ["Zn", "4c", 0, 0.5, 0], ["Zn", "4d", 0, 0.5, 0.25], ["Zn", "4e", 0, 0, 0.3721]], "relaxed_in": "r²SCAN", "starting_structure": "a calculated one from the Alexandria database"}, "ground_state": {"method": "r²SCAN", "program": "our DFT code", "energy_above_hull_meV_per_atom": 39, "magnetic_order": "antiferromagnetic", "kind_of_order_is_decided_in_this_method": false}, "notes_on_the_results": {"notes": ["Within 1.5 eV of the Fermi level the density of states, per eV and atom and averaged over about 0.1 eV, is highest (1.04) at −1.05 eV. Within 1.5 eV of the Fermi level it is lowest (0.12) at +0.10 eV.", "The remaining notes are on the crystal's structure and ground state.", "Another structure of this formula, one from the Materials Project in space group I4/mmm too but with its atoms arranged differently, lies 5 meV per atom below the crystal.", "The magnetic order is undecided, since the lowest states are too close to rank with confidence."]}, "run_times": {"this_property": ["Our DFT code, r²SCAN single point with density of states (16 atoms, 7×7×7 k-mesh, 13×13×13 k-mesh for the density of states, spin-polarised): 3.0 min on 16 vCPUs (Intel Xeon)."]}}